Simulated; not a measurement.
{"compound": "Y(phen)(acac)3", "formula": "C27H29N2O6Y", "g_per_mol": 566.4, "ligands_with_charges_guessed_from_their_bond_lengths": {"phen": "c1cnc2c(c1)ccc1cccnc12, bound by 2 N in the start", "acac": "CC(=O)C=C(C)[O-], bound by 2 O in the start"}, "crystal": "This packing is hypothetical. The start is the measured structure of Er(phen)(acac)3 (at 295 K, Neelgund et al., 2007, doi:10.1107/S0108270107000248; COD 2015783), with its Er replaced by Y. A real crystal of the compound, if there is one, may pack or join in another way, which would probably make it less volatile. As it's used here, it's in P2_1/c and is made of molecules, with 4 C27H29N2O6Y in a primitive cell.", "method": "Plane-wave PAW DFT in VASP 6.6.1, at 520 eV, without spin–orbit coupling. rev-vdW-DF2 relaxed the crystal, with its cell and in its starting symmetry unless a mode at Γ proved clearly unstable, and the free molecule. r²SCAN-D4, r²SCAN+rVV10 and, in all but the dearest crystals, PBE0-D4 are single points on those structures. The compound is taken to stay this crystal and to evaporate whole: melting, other crystal forms, the loss of a ligand and decomposition weren't calculated, so a value doesn't show that it can be sublimed. Each molecule is in a cube that keeps it over 9 Å from its images, with a dipole correction. The crystal's k-mesh is 2×2×1 for its energies, in a primitive cell of 9.3×14.2×20.8 Å, and repeats over at least 10.5 Å for its relaxation. PBE0's exact exchange is cut off at 7 Å in both phases. No larger or smaller molecule was tried in the vapour. Its vibrations weren't calculated, so it has no vapour pressure, and the crystal's stability is untested.", "known_errors": ["In a check against measurements, rev-vdW-DF2 met our marks for enthalpies and temperatures, but missed our mark for changes between like compounds. They're mostly halides, carbonyls, cyclopentadienyls and β-diketonates, with no amide or alkoxide. Some vibrations, single points and gases' shapes were redone after its first scores.", "On 69 measured crystals the enthalpy's mean error was 13% in rev-vdW-DF2, 13% in r²SCAN-D4, 19% in r²SCAN+rVV10 and 11% in PBE0-D4, with biases of +8%, +3%, +17% and +3%. Part of that is the measurements', as two of one compound differ by 13% on average, in the 39 that have several. In rev-vdW-DF2 the change between 92 like pairs was off by 14 kJ/mol (81% of its mean size), with the right sign in 40 of the 53 changes of 10 kJ/mol or more.", "On 29, the kelvins at which a measured pressure is reached were off by 8%, 12%, 8% and 12%, in that order of methods, and the pressures by a mean 1.0, 1.6, 1.0 and 1.7 powers of ten. For the 16 metal-organics, hypothetical packings included, log10 of the calculated pressure over the measured one averaged +1.2, +1.9, +0.1 and +2.4, and 9 M(acac)3's entropies of sublimation were 12 to 20% too high, which r²SCAN+rVV10's high enthalpies offset.", "Hypothetical packings were off by 24% in 25 enthalpies and 15% in 6 temperatures, in rev-vdW-DF2. The worst temperature, ZrBr4's, was off by -44%.", "A second DFT program, our DFT code, repeated 44 early crystals' static energies on the same structures. It differed by a mean 1.5% in r²SCAN+rVV10, but was always lower in rev-vdW-DF2: by 4 to 7% for compounds with carbon, and by up to 18% for halides.", "In small crystals, 680 eV (six tested) or finer grids (five) moved the static energies by 0.6% at most. Another 3 Å on the least vacuum and the mesh's least repeat (eleven) moved them by up to 0.3%, or 2% in SbI3. A larger cell for the vibrations moved six crystals' entropies by up to 1.6%, and their lowest optical modes by up to 7%, but in 39 whose first cell had forces of over 0.04 eV/Å it moved the entropy by up to 6%, and in 17 of those a low mode by 10 to 58%. ", "For a random 30 early molecules of over 35 atoms, a longer search of the gas's shapes, from another seed, gained at most 0.6 kJ/mol (0.3% of the static energy). "], "spin": {"net_unpaired_electrons": "0", "about": "The lowest that was found in r²SCAN, for the molecule in its starting shape. It's held in both phases, with the crystal's molecules parallel.", "others_in_kJ_per_mol_above_it": {"2": 278}}, "sublimation": [{"change": "Y(phen)(acac)3, crystal → Y(phen)(acac)3, gas", "static_energy_kJ_per_mol": {"rev-vdW-DF2": 192.5, "r²SCAN-D4": 183.5, "r²SCAN+rVV10": 202.5, "PBE0-D4": 181.8, "range": "20.7 kJ/mol, 11% of their mean size"}, "enthalpy_at_298_K_kJ_per_mol_guessed_as_2RT_less": {"rev-vdW-DF2": 187.6, "r²SCAN-D4": 178.6, "r²SCAN+rVV10": 197.5, "PBE0-D4": 176.8, "range": "20.7 kJ/mol, 11% of their mean size"}}], "parts_of_the_first_static_energy_kJ_per_mol": {"parting_the_rigid_molecules_in_rev-vdW-DF2": 205.9, "their_relaxing_in_the_gas_in_rev-vdW-DF2": -13.4, "the_D4_term_of_r²SCAN-D4": 103.1, "the_D4_term_of_PBE0-D4": 170.8}, "in_rev-vdW-DF2": {"mean_bonds_Å": {"relaxed_crystal": {"Y–O": 2.326, "Y–N": 2.536}, "gas": {"Y–O": 2.312, "Y–N": 2.583}}, "crystal": {"density_g_per_cm3": 1.379, "short_contacts_between_molecules_Å": {"O···H": 2.22, "C···H": 2.56, "H···H": 2.25, "Y···C": 4.08}, "space_group": "P2_1/c", "hall_symbol": "-P 2ybc", "cell_Å_and_degrees": [9.348, 20.795, 15.947, 90.0, 118.314, 90.0], "fractional_sites": "Y 0.2214 0.6524 0.1512; O 0.1638 0.5434 0.1503; O 0.2499 0.6083 0.0279; O 0.2397 0.6359 0.2996; O 0.4798 0.6079 0.2455; O 0.1491 0.7498 0.1951; O 0.3926 0.7306 0.1438; N 0.9250 0.6461 0.1040; N 0.0323 0.7105 0.9956; C 0.5443 0.7287 0.9318; C 0.5973 0.7599 0.8765; C 0.6015 0.6552 0.0674; C 0.8192 0.7821 0.8358; C 0.7111 0.6163 0.1394; C 0.9793 0.7733 0.8564; C 0.2640 0.4953 0.0528; C 0.4685 0.5674 0.3822; C 0.2911 0.8320 0.1613; C 0.6526 0.6895 0.0102; C 0.7625 0.7541 0.8952; C 0.8720 0.6129 0.1552; C 0.0819 0.7375 0.9382; C 0.8180 0.6838 0.0320; C 0.8743 0.7174 0.9742; C 0.2048 0.4938 0.1196; C 0.2726 0.5511 0.0060; C 0.3230 0.5971 0.3676; C 0.5397 0.5746 0.3222; C 0.1705 0.8090 0.1832; C 0.3990 0.7923 0.1465; C 0.1806 0.4292 0.1544; C 0.3015 0.5453 0.9207; C 0.2561 0.5820 0.4350; C 0.6997 0.5410 0.3491; C 0.0573 0.8561 0.1942; C 0.5321 0.8230 0.1317; H 0.4170 0.7324 0.9157; H 0.5153 0.7892 0.8162; H 0.4763 0.6592 0.0546; H 0.7337 0.8095 0.7734; H 0.6721 0.5893 0.1836; H 0.0283 0.7929 0.8117; H 0.2900 0.4493 0.0297; H 0.5320 0.5375 0.4455; H 0.3049 0.8840 0.1586; H 0.9625 0.5824 0.2111; H 0.2097 0.7299 0.9577; H 0.1900 0.4345 0.2255; H 0.2693 0.3933 0.1569; H 0.0579 0.4108 0.1053; H 0.3544 0.5899 0.9104; H 0.1831 0.5377 0.8566; H 0.3797 0.5043 0.9264; H 0.2126 0.6260 0.4539; H 0.3455 0.5580 0.5003; H 0.1499 0.5498 0.3982; H 0.6843 0.5082 0.2909; H 0.7446 0.5135 0.4156; H 0.7922 0.5770 0.3572; H 0.0613 0.8490 0.2638; H 0.9316 0.8457 0.1391; H 0.0860 0.9065 0.1874; H 0.6497 0.8007 0.1805; H 0.5401 0.8752 0.1435; H 0.5111 0.8134 0.0586"}, "gas": {"Y(phen)(acac)3": {"search": "The learned potential OrbMol-v2 relaxed 16 shaken starts, with any groups turned, and no other isomer tried. DFT relaxed the shape that it has in the crystal's start, and the potential's lowest. They ended within 0.3 kJ/mol.", "ligand_atoms_at_bonding_distance": "Y has 2 N and 6 O", "dipole_D": 6.27, "structure_Å": "Y 0.561 0.350 -0.306; O -0.746 0.946 -2.140; O -0.276 2.447 0.171; O 1.364 -1.009 -1.982; O 2.079 1.636 -1.434; O 1.111 -1.612 0.835; O 1.974 0.965 1.411; N -1.374 -1.343 -0.496; N -1.007 0.143 1.743; C -3.614 -3.135 1.879; C -3.426 -2.390 3.007; C -3.114 -3.537 -0.538; C -2.339 -0.441 4.137; C -2.433 -3.148 -1.674; C -1.490 0.644 4.043; C -0.916 3.313 -1.952; C 2.487 0.476 -3.470; C 2.285 -0.946 2.794; C -2.939 -2.808 0.658; C -2.549 -1.258 3.004; C -1.566 -2.041 -1.609; C -0.840 0.902 2.821; C -2.048 -1.702 0.623; C -1.852 -0.914 1.815; C -1.012 2.089 -2.644; C -0.595 3.426 -0.585; C 1.935 -0.764 -3.101; C 2.549 1.600 -2.618; C 1.636 -1.884 1.965; C 2.457 0.411 2.454; C -1.471 2.088 -4.086; C -0.632 4.787 0.073; C 2.004 -1.921 -4.074; C 3.216 2.865 -3.106; C 1.539 -3.327 2.412; C 3.265 1.306 3.368; H -4.289 -3.994 1.886; H -3.949 -2.642 3.933; H -3.789 -4.396 -0.550; H -2.854 -0.676 5.071; H -2.550 -3.686 -2.616; H -1.312 1.299 4.897; H -1.179 4.225 -2.490; H 2.948 0.557 -4.455; H 2.727 -1.303 3.725; H -0.998 -1.707 -2.479; H -0.163 1.752 2.700; H -0.675 1.649 -4.708; H -1.713 3.092 -4.459; H -2.355 1.439 -4.184; H 0.370 5.014 0.471; H -1.322 4.756 0.932; H -0.941 5.586 -0.613; H 2.461 -2.788 -3.573; H 2.571 -1.680 -4.983; H 0.981 -2.216 -4.359; H 2.472 3.678 -3.103; H 3.642 2.765 -4.112; H 4.008 3.153 -2.397; H 1.973 -3.975 1.635; H 0.475 -3.603 2.501; H 2.042 -3.514 3.370; H 4.125 1.704 2.808; H 3.625 0.787 4.266; H 2.652 2.172 3.665"}}}, "run_times": ["r²SCAN single point on a molecule, to choose its spin, in VASP, 2 runs (65 atoms): 116 to 339 s each on 16 vCPUs (AMD EPYC, Intel Xeon).", "rev-vdW-DF2 relaxation of a crystal and its cell in VASP (260 atoms): 4,149 s on 32 vCPUs (Intel Xeon).", "single points on a crystal, up to r²SCAN+rVV10, in VASP (260 atoms): 1,794 s on 32 vCPUs (AMD EPYC).", "single points on a crystal, up to PBE0, in VASP (260 atoms): 19,687 s on 32 vCPUs (Intel Xeon).", "rev-vdW-DF2 single point on a molecule in its crystal's shape, in VASP (65 atoms): 229 s on 16 vCPUs (AMD EPYC).", "a search of a molecule's shapes, with the learned potential OrbMol-v2 (65 atoms): 172 s on 8 vCPUs (AMD EPYC).", "rev-vdW-DF2 relaxation of a molecule in VASP, 2 runs (65 atoms): 1,929 to 1,995 s each on 16 vCPUs (AMD EPYC, Intel Xeon).", "single points on a molecule, up to r²SCAN+rVV10, in VASP (65 atoms): 876 s on 16 vCPUs (AMD EPYC).", "single points on a molecule, up to PBE0, in VASP (65 atoms): 787 s on 16 vCPUs (AMD EPYC)."]}